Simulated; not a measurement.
{"formula": "Zr3MoCo8", "space_group": "R3m", "property": "relaxed structure and formation energy", "method": {"name": "r²SCAN", "program": "dft", "known_error": "On magnetic metals in our tests, it missed measured formation enthalpies by 0.08 eV per atom and volumes by 2% on average. Its competing phases and elements may have used any of our builds. Put on one zero, their energies agreed within 0.13 meV per atom in nine of ten, but about one magnetic run in fifty ended in another state."}, "notes": ["A learned potential took the relaxation's first steps, and DFT finished it. No distortion of lower symmetry was looked for, except any that an order of spins or orbitals brings, so the crystal may be unstable against one.", "The hull is built from a list of measured and predicted phases of these elements, in the same method. Most of those were relaxed by a learned potential and then loosely by DFT, which in a few left the potential's cell as it was.", "In our tests the cohesive energies of 22 transition metals missed by 0.4 eV per atom on average, and a compound carries its elements' errors in proportion.", "The states at the Fermi level are averaged over about 0.1 eV.", "A label such as Zr1 counts that element's sites, in the structure's order.", "The formation energy is relative to ω-Zr (lower in r²SCAN than its usual form), bcc Mo and ferromagnetic fcc Co (lower in r²SCAN than its usual form).", "Our list of phases has no other structure of this formula, so none was compared.", "r²SCAN puts the magnetic metals Cr, Fe and Co too low in energy beside many of their compounds, so one that has been made can seem unstable, most of all where that element is among its competing phases. In our tests, the formation energies of CoSb, Co₂P, Zr₂Co, HfCo₂, FeGe, FeSi and Cr₃Si lay about 0.1 to 0.2 eV per atom above measured ones, but those of Pt's alloys with Cr or Fe (CrPt₃, FePt, FePt₃ and Fe₃Pt) lay about as far below.", "r²SCAN can give a metal moments that are too large, or that the real one lacks, and can choose the wrong order."], "values": {"formation_energy_eV_per_atom": -0.129, "energy_above_hull_meV_per_atom": 75, "cohesive_energy_eV_per_atom": 5.17, "band_gap_eV": 0.0, "states_at_fermi_level_per_eV_per_atom": 0.87, "unenhanced_sommerfeld_coefficient_mJ_per_K2_per_mol_of_atoms": 2.06, "density_g_per_cm3": 8.54, "volume_Å3_per_atom": 13.62, "magnetic_order": "ferromagnetic", "kind_of_order_is_decided_in_this_method": true, "net_moment_μB_per_formula_unit": 11.56, "dimensions_of_bonding": 3, "is_polar": true, "nearest_neighbours_Å": {"Co–Co": 2.42, "Zr–Co": 2.76, "Mo–Co": 2.81}, "neighbours": {"Zr1": "12 Co (3 at 2.76, 3 at 2.84 and 6 at 2.91 Å), 3 Mo at 2.94 Å and 1 Zr at 3.06 Å", "Zr2": "12 Co (6 at 2.84, 3 at 2.86 and 3 at 2.89 Å) and 4 Zr (3 at 3.05 and 1 at 3.06 Å)", "Zr3": "12 Co (6 at 2.79, 3 at 2.88 and 3 at 2.99 Å), 1 Mo at 2.88 Å and 3 Zr at 3.05 Å", "Mo": "12 Co (3 at 2.81, 3 at 2.85 and 6 at 2.87 Å) and 4 Zr (1 at 2.88 and 3 at 2.94 Å)", "Co1": "6 Co (3 at 2.43 and 3 at 2.44 Å), 3 Zr at 2.84 Å and 3 Mo at 2.85 Å [icosahedron]", "Co2": "6 Co at 2.44 Å and 6 Zr (3 at 2.86 and 3 at 2.88 Å) [icosahedron]", "Co3": "6 Co (3 at 2.43 and 3 at 2.44 Å), 4 Zr (1 at 2.76, 2 at 2.79 and 1 at 2.89 Å) and 2 Mo at 2.87 Å [icosahedron]", "Co4": "6 Co (2 at 2.42, 2 at 2.44 and 2 at 2.45 Å), 1 Mo at 2.81 Å and 5 Zr (2 at 2.84, 2 at 2.91 and 1 at 2.99 Å) [icosahedron]"}, "lowest_mixture_of_other_formulas": [{"formula": "Zr6Co23", "space_group": "Fm-3m", "share_of_atoms": 0.711, "formation_energy_eV_per_atom": -0.195, "structure_is_from": "the Materials Project"}, {"formula": "ZrCo", "space_group": "Pm-3m", "share_of_atoms": 0.206, "formation_energy_eV_per_atom": -0.318, "structure_is_from": "the Materials Project"}, {"formula": "Mo", "share_of_atoms": 0.083}], "energy_above_that_mixture_meV_per_atom": 75}, "structure": {"cell": {"a": 4.868, "c": 23.891}, "sites": [["Zr", "3a", 0, 0, 0], ["Zr", "3a", 0, 0, 0.1281], ["Zr", "3a", 0, 0, 0.5106], ["Mo", "3a", 0, 0, 0.6312], ["Co", "3a", 0, 0, 0.317], ["Co", "3a", 0, 0, 0.817], ["Co", "9b", 0.1668, 0.8332, 0.9005], ["Co", "9b", 0.1675, 0.8325, 0.4001]], "relaxed_in": "r²SCAN", "before_relaxation": {"source": "a calculated one from the Alexandria database", "space_group": "R3m", "cell": {"a": 4.835, "c": 23.729}, "sites": [["Zr", "3a", 0, 0, 0], ["Zr", "3a", 0, 0, 0.128], ["Zr", "3a", 0, 0, 0.5109], ["Mo", "3a", 0, 0, 0.6346], ["Co", "3a", 0, 0, 0.3164], ["Co", "3a", 0, 0, 0.8166], ["Co", "9b", 0.1662, 0.8338, 0.901], ["Co", "9b", 0.1666, 0.8334, 0.3988]]}}, "run_times": {"relaxation_and_ground_state": ["The learned potential PET-OMat, first guess at the structure, which DFT may not use (12 atoms): 8 s on 4 vCPUs (AMD EPYC).", "r²SCAN single point, 2 runs (12 atoms, spin-polarised): 94 s (64 k-points) and 2.0 min (256 k-points, light settings) on 4 vCPUs (Intel Xeon).", "r²SCAN relaxation, 3 runs (spin-polarised): from 33 s (12 atoms, 256 k-points, 6 steps) to 51 s (24 atoms, 128 k-points, 7 steps) on 16 vCPUs, summing to 2.2 min.", "r²SCAN single point, 17 runs (12 atoms, 256 k-points, light settings): from 22 s to 2.1 min (spin-polarised) on 4 vCPUs (Intel Xeon), summing to 20 min.", "r²SCAN single point, 21 runs (spin-polarised): from 10 s (24 atoms, 128 k-points, light settings) to 71 s (12 atoms, 500 k-points) on 16 vCPUs, summing to 12 min.", "r²SCAN single point with band energies (12 atoms, 784 k-points, bands at 154 k-points, spin-polarised): 95 s on 16 vCPUs (Intel Xeon).", "Together these used 5.7 vCPU-hours."]}}